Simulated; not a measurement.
{"formula": "Zr6GeP2", "space_group": "P-62m", "property": "electric field gradients and quadrupole couplings", "method": {"name": "r²SCAN", "program": "dft", "known_error": "In our tests on 74 crystals, 83 quadrupole couplings of various elements lay typically 10% from the measured ones, and within 25% four times in five, though small ones can be far off."}, "notes": ["The gradients are for atoms at rest. Vzz is the tensor's principal value of largest size. A coupling is the size of eQVzz/h, for the isotope's tabulated quadrupole moment Q (Stone, IAEA, INDC(NDS)-0833, 2021). A site's number counts its element's sites in the structure's order."], "caution": "Some of these results are doubtful; see the notes after them.", "structure": {"cell": {"a": 7.217, "c": 3.841}, "sites": [["Zr", "3f", 0.4118, 0, 0], ["Zr", "3g", 0.741, 0, 0.5], ["Ge", "1a", 0, 0, 0], ["P", "2d", "1/3", "2/3", 0.5]], "relaxed_in": "r²SCAN", "starting_structure": "a calculated one from the Open Quantum Materials Database"}, "values": {"sites": {"Zr1": {"Vzz_1e21_V_per_m2": -6.98, "asymmetry": 0.14, "isotope": "91Zr", "quadrupole_coupling_size_MHz": 29.7, "highest_NQR_line_MHz": 8.87}, "Zr2": {"Vzz_1e21_V_per_m2": 0.71, "asymmetry": 0.86, "isotope": "91Zr", "quadrupole_coupling_size_MHz": 3.01, "highest_NQR_line_MHz": 0.814}, "Ge": {"Vzz_1e21_V_per_m2": -6.46, "asymmetry": 0.0, "Vzz_axis": "along c", "isotope": "73Ge", "quadrupole_coupling_size_MHz": 30.6, "highest_NQR_line_MHz": 5.1}, "P": {"Vzz_1e21_V_per_m2": 1.44, "asymmetry": 0.0}}}, "ground_state": {"method": "r²SCAN", "program": "dft", "energy_above_hull_meV_per_atom": 50, "magnetic_order": "none"}, "notes_on_the_results": {"notes": ["By Löwdin's projections, Ge's p orbital along the axis of Vzz holds 1.06 electrons, and the two across it 1.08 each on average. These counts move charge from anions to cations, so they compare only between sites with like neighbours, and to about 0.03 electron. In our tests an imbalance of under 0.2 electron followed the gradient poorly.", "At Zr1, Zr2 and P, a coarser mesh of k-points may change the gradient by up to a quarter, or by 0.04 × 10²¹ V/m² where it is small.", "Where the asymmetry is near 1, Vzz's sign and axis say little."]}, "run_times": {"this_property": ["r²SCAN single point with electric field gradients (9 atoms, 3,024 k-points): 18 s on 16 vCPUs (AMD EPYC).", "r²SCAN single point with electric field gradients (9 atoms, 1,377 k-points): 30 s on 4 vCPUs (AMD EPYC).", "r²SCAN single point (9 atoms, 637 k-points): 23 s on 4 vCPUs (AMD EPYC).", "Together these used 8.3 vCPU-minutes."]}}